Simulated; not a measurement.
{"formula": "Cu3Nb2O8", "space_group": "P-1", "property": "pair of antisites", "of": {"defect": "Cu and Nb on each other's sites", "charge": 0}, "method": {"name": "r²SCAN supercell, relaxed in a fixed cell", "program": "dft", "known_error": "It wasn't checked against measurement; in our tests larger cells changed it by up to 0.52 eV, and may change it by more where the two atoms aren't neighbours or leave their sites."}, "notes": ["Two nearby atoms of unlike elements, from among Cu and Nb, were exchanged in an antiferromagnetic supercell of 104 atoms that repeats every 10.6 Å, and all atoms were relaxed in the fixed cell.", "Only the neutral defect was calculated, though in a crystal with a gap a charged one may cost less.", "An element's sites are numbered in the order in which the structure lists them.", "The remaining notes are on the crystal's structure and ground state.", "A crystal with this formula and space group has been made, but this one began from another, predicted structure, and needn't have the same arrangement of atoms.", "r²SCAN can choose the wrong magnetic order, or give one to a crystal that really has none."], "caution": "Some of these results are doubtful; see the notes after them.", "values": {"energy_to_exchange_two_nearby_atoms_eV": 1.87}, "structure": {"cell": {"a": 5.714, "b": 5.289, "c": 6.477, "alpha": 79.1, "beta": 95.11, "gamma": 65.28}, "sites": [["Cu", "1a", 0, 0, 0], ["Cu", "2i", 0.2697, 0.154, 0.3383], ["Nb", "2i", 0.3623, 0.367, 0.8364], ["O", "2i", 0.0984, 0.6996, 0.6807], ["O", "2i", 0.2457, 0.1456, 0.0383], ["O", "2i", 0.314, 0.6083, 0.1068], ["O", "2i", 0.3866, 0.1655, 0.6195]], "relaxed_in": "r²SCAN", "starting_structure": "a calculated one from the Open Quantum Materials Database"}, "ground_state": {"method": "r²SCAN", "program": "dft", "energy_above_hull_meV_per_atom": 89, "magnetic_order": "antiferromagnetic"}, "notes_on_the_results": {"notes": ["Those differ slightly, which adds to the error of any difference between the runs, and can by itself fail a check.", "The cheapest pair is Cu2–Nb (3.40 Å), whose exchange takes 1.87 eV.", "The mean distance to the atoms that were nearest to each site goes from 1.92 to 1.95 Å with Nb on Cu2's site (4 O) and from 1.89 to 2.02 Å with Cu on Nb's site (4 O, which end at 1.82 to 2.51 Å). Those atoms are each site's nearest before the swap, and needn't be so afterwards. The distances that shorten by 0.4 Å or more, to under 3.6 Å, are 1 Nb–O from 2.70 to 1.83 Å, 1 Cu–O from 2.80 to 1.89 Å, 1 Cu–Cu from 2.99 to 2.53 Å, 1 Cu–O from 2.70 to 2.27 Å, 1 O–O from 3.56 to 2.92 Å, 1 O–O from 3.88 to 3.05 Å and 4 more, which may include new bonds. In all, 1 Cu and 1 O move by 0.6 to 0.9 Å.", "The exchanged atoms' moments: Cu +0.5 μB, against +0.7 on its own site. Each is counted in a sphere whose size follows the atom's shortest bond, so part of a change can come from that. It has a net moment of 2.00 μB. The crystal's gap in r²SCAN is 1.38 eV, and the swap leaves 2.0 electrons in it, about 0.3 eV above the valence band. Further filled levels lie up to about 0.3 eV above the valence band.", "A learned potential (PET-OMat) gave DFT its first guesses, and found no other low minimum by pushing the atoms around this pair, leaving aside any in which it goes back. Also relaxed: Cu2–Nb (3.17 Å), 0.20 eV higher; Cu2–Nb (3.36 Å) from a pushed guess, 0.22 eV higher; Cu1–Nb (3.54 Å) from its first guess, 0.33 eV higher; Cu1–Nb (3.54 Å) from a pushed guess, 0.54 eV higher; Cu2–Nb (3.36 Å) from its first guess, 0.71 eV higher; Cu1–Nb (3.28 Å), 1.06 eV higher; Cu1–Nb (3.49 Å), 1.58 eV higher.", "The remaining notes are on the crystal's structure and ground state.", "The crystal's relaxation moved far from the starting structure.", "Another structure of this formula, one from the Materials Project in space group P-1 too but with its atoms arranged differently, lies 60 meV per atom below the crystal.", "Without a U, the gap in r²SCAN of a compound with moments on an open d shell can be several times too narrow."]}, "run_times": {"this_property": ["The learned potential PET-OMat, relaxations of a supercell with an antisite pair (104 atoms, 6 defect positions): 5.0 min on 16 vCPUs (AMD EPYC).", "r²SCAN relaxation in a fixed cell, 7 runs (104 atoms, 4 k-points, spin-polarised): from 2.1 min (6 steps) to 3.4 min (8 steps) on 16 vCPUs (Intel Xeon), summing to 19 min.", "r²SCAN single point, 26 runs (spin-polarised): from 14 s (26 atoms, 16 k-points) to 4.7 min (104 atoms, 12 k-points) on 16 vCPUs (Intel Xeon), summing to 41 min.", "r²SCAN relaxation in a fixed cell, 3 runs (104 atoms, 4 k-points, spin-polarised): from 32 min (12 steps) to 82 min (29 steps) on 16 vCPUs (Intel Xeon), summing to 3.0 h.", "r²SCAN single point, 5 runs (104 atoms, 4 k-points, spin-polarised): 3.5 to 5.1 min each on 16 vCPUs, summing to 20 min.", "Together these used 70 vCPU-hours.", "Its runs, timed or not, include those on the perfect crystal."]}}